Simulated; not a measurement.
{"formula": "Ba2ScTaS6", "space_group": "R-3m", "property": "Bader charges", "method": {"name": "r²SCAN, with Bader's analysis of the density", "program": "our DFT code", "known_error": "In our tests on over 100 crystals, our DFT code's and VASP's mean charges of an element differed by 0.01 e in the median, and by about 0.3 e at most, in perchlorates, where our DFT code's match a calculation with all the electrons."}, "notes": ["Sites are numbered by element in the order of the structure's list, and are given only where an element's atoms differ by 0.05 e or more.", "A Bader charge is not an oxidation state: in a salt it's usually smaller, and in an alloy it also counts how the atoms share the space.", "Our own script averages the atoms' charges, and gives any maximum of the density on a bond between two like atoms of a non-metal or metalloid to those atoms.", "The values leave out spin–orbit coupling."], "caution": "The crystal's structure or ground state is in some doubt; see the notes after the results.", "structure": {"cell": {"a": 6.947, "c": 35.265}, "sites": [["Ba", "6c", 0, 0, 0.1275], ["Ba", "6c", 0, 0, 0.292], ["Sc", "6c", 0, 0, 0.4127], ["Ta", "3a", 0, 0, 0], ["Ta", "3b", 0, 0, 0.5], ["S", "18h", 0.1629, 0.8371, 0.0398], ["S", "18h", 0.165, 0.835, 0.4591]], "relaxed_in": "r²SCAN", "starting_structure": "a calculated one from the Alexandria database"}, "values": {"mean_charges_e": {"Ba": 1.58, "Sc": 1.83, "Ta": 2.25, "S": -1.21}, "charges_of_unlike_sites_e": {"Ta1": 2.29, "Ta2": 2.21}, "mean_basin_volumes_Å3": {"Ba": 27.6, "Sc": 9.6, "Ta": 11.5, "S": 28.2}}, "ground_state": {"method": "r²SCAN", "program": "our DFT code", "energy_above_hull_meV_per_atom": 39, "magnetic_order": "none"}, "notes_on_the_results": {"notes": ["The remaining notes are on the crystal's structure and ground state.", "In r²SCAN, a gap as narrow as this crystal's is often half the real one, or less."]}, "run_times": {"this_property": ["Our DFT code, r²SCAN single point with Bader charges (20 atoms, 108 k-points): 44 s on 4 vCPUs (AMD EPYC)."]}}